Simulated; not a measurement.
{"material": "amorphous Al₀.₅Y₀.₅O₀.₉₁N₀.₃₉ on GaN", "family": "amorphous insulators on GaN and silicon carbide", "design": {"channel": "GaN", "host": "Al", "guest": "Y", "share": 0.5, "nitrogen": 0.3}, "what": "one cell of amorphous Al₀.₅Y₀.₅O₀.₉₁N₀.₃₉", "formula": "Al25Y25N20O45", "method": "Quenched from the melt with the learned potential PET-MAD, which also gave the vibrations, and relaxed with its cell in r²SCAN (our DFT code). The gap with vibrations is from one snapshot, so its difference from the gap at rest is noisy. A gap is at Γ. It passes over one filled level for every 20 anions, and up to as many empty ones that are spread over fewer than ten atoms. The optical permittivity is from r²SCAN in VASP.", "check_against_measurements": {"summary": "Barriers for holes were compared with 18 photoemission values from three groups, mostly of simple oxides on GaN. A change of insulator within one group's values was 0.63 eV off, against 1.03 eV for predicting no change, but among the metal oxides alone it was hardly better than predicting no change. Barriers for electrons failed the same check (1.6 eV off, no better than no change), and oxynitrides, the interface's own dipole and the other properties are unchecked.", "properties": {"barrier for holes": {"bar": "missed, with an error in a change of 0.63 eV, where 0.5 was allowed and predicting no change gives 1.03", "least_change_taken_as_resolved": "0.65 eV"}}, "failed": {"barrier for electrons": "an error in a change of 1.63 eV, against a bar of 0.50 and 1.60 for predicting no change"}}, "known_limit": "Against 12 measured cases on GaN and SiC, ten of this method's conduction edges were within about 0.8 eV, as often high as low. MgO's was about 3 eV too low, and that of an oxide of Al and Ti 1.5 eV too high. So a change in the barrier for electrons between insulators was no better than predicting none.", "caveats": ["By our own rule, a cell is partly crystallised if its cations' strongest Bragg peak is over half a perfect crystal's. Glassy ones have 0.15 to 0.4 of it, and some lie between.", "The hybrid's gaps of these glasses can miss those of real films by about 2 eV either way. Silica's is 9.9 eV against a measured 8.9 (Afanas'ev and Stesmans, 2000), and MgO's barriers on GaN are 2.3 eV for holes and 0.1 for electrons, against a measured 1.2 and 2.8 (Supardan and colleagues, 2019)."], "quench_ps": 13.8, "partly_crystallised": false, "density_g_cm3": 4.066, "optical_permittivity_zz": 3.874, "gap_ev": {"r2scan": 2.961, "hse06": 3.747, "dielectric_dependent_pbe0": 4.536, "dielectric_dependent_pbe0_with_vibrations": 4.428}, "cations": {"Al": {"anions_around": 4.04, "median_bond_angstrom": 1.82}, "Y": {"anions_around": 6.32, "median_bond_angstrom": 2.352}}, "largest_force_left_ev_angstrom": 0.031, "structure_from_learned_potential": {"lattice_angstrom": [[11.68, 0.0, 0.0], [0.0, 11.68, 0.0], [0.0, 0.0, 11.68]], "sites_fractional": [["N", 0.1506, 0.2352, 0.8639], ["O", 0.7243, 0.5484, 0.9936], ["Y", 0.892, 0.5123, 0.6692], ["N", 0.3955, 0.2519, 0.7708], ["Al", 0.4377, 0.2279, 0.9265], ["Al", 0.7599, 0.6893, 0.5638], ["Al", 0.8916, 0.8922, 0.9599], ["Al", 0.871, 0.5494, 0.9558], ["N", 0.5449, 0.987, 0.7334], ["Y", 0.2286, 0.5771, 0.669], ["O", 0.4393, 0.6231, 0.4591], ["Al", 0.1904, 0.25, 0.0133], ["Y", 0.1891, 0.0787, 0.5964], ["O", 0.7449, 0.7981, 0.4576], ["Al", 0.946, 0.7024, 0.1465], ["Y", 0.1381, 0.0384, 0.8699], ["Al", 0.3444, 0.7422, 0.4713], ["O", 0.0323, 0.8723, 0.8998], ["O", 0.1683, 0.9948, 0.4388], ["Al", 0.8599, 0.0623, 0.7814], ["O", 0.6171, 0.2925, 0.5464], ["Al", 0.8097, 0.905, 0.1631], ["O", 0.6632, 0.3393, 0.0879], ["Al", 0.3422, 0.46, 0.0374], ["O", 0.1893, 0.2578, 0.3329], ["O", 0.2468, 0.9777, 0.7398], ["Al", 0.1615, 0.5857, 0.3938], ["Y", 0.0448, 0.421, 0.1693], ["O", 0.5049, 0.6837, 0.8336], ["O", 0.1445, 0.6747, 0.813], ["N", 0.5822, 0.1557, 0.9278], ["O", 0.4462, 0.3917, 0.9418], ["O", 0.3746, 0.0953, 0.5315], ["Al", 0.3943, 0.4823, 0.4844], ["O", 0.0811, 0.7732, 0.1754], ["O", 0.8526, 0.9371, 0.3164], ["N", 0.6572, 0.9179, 0.2094], ["O", 0.604, 0.8957, 0.9668], ["O", 0.2402, 0.4928, 0.4862], ["Al", 0.7036, 0.9086, 0.3601], ["Y", 0.533, 0.6267, 0.6504], ["Y", 0.8166, 0.2345, 0.5448], ["Y", 0.7002, 0.7293, 0.8927], ["Y", 0.4542, 0.0274, 0.3747], ["N", 0.1856, 0.7306, 0.4302], ["O", 0.99, 0.1795, 0.461], ["O", 0.9157, 0.4, 0.5116], ["N", 0.0561, 0.4983, 0.3369], ["Y", 0.5008, 0.1569, 0.6468], ["O", 0.2751, 0.4464, 0.7984], ["Y", 0.1176, 0.4991, 0.9019], ["Al", 0.169, 0.1103, 0.3379], ["Y", 0.3633, 0.2936, 0.247], ["O", 0.5261, 0.7085, 0.0773], ["N", 0.5201, 0.1916, 0.2838], ["O", 0.8835, 0.6685, 0.2821], ["O", 0.7396, 0.2258, 0.3674], ["O", 0.9881, 0.5826, 0.0591], ["Y", 0.2085, 0.8718, 0.296], ["Al", 0.5533, 0.8587, 0.1054], ["O", 0.4232, 0.4539, 0.1636], ["Y", 0.0906, 0.3469, 0.4724], ["O", 0.6756, 0.7501, 0.6796], ["Al", 0.6686, 0.4079, 0.6398], ["O", 0.5817, 0.4343, 0.7617], ["O", 0.4067, 0.483, 0.6379], ["N", 0.7968, 0.3457, 0.7104], ["O", 0.7807, 0.1658, 0.1454], ["Y", 0.977, 0.28, 0.7899], ["O", 0.062, 0.0399, 0.2612], ["N", 0.3378, 0.1862, 0.0468], ["N", 0.7011, 0.5447, 0.5674], ["Y", 0.5947, 0.1143, 0.1266], ["Al", 0.4256, 0.6964, 0.9623], ["O", 0.6219, 0.9894, 0.4586], ["O", 0.1804, 0.2638, 0.6227], ["Al", 0.6231, 0.0099, 0.8703], ["O", 0.0508, 0.1794, 0.0707], ["N", 0.7952, 0.9266, 0.833], ["O", 0.3445, 0.8202, 0.935], ["Y", 0.3956, 0.8694, 0.7632], ["Al", 0.432, 0.4092, 0.7829], ["Al", 0.8882, 0.149, 0.0354], ["Y", 0.5993, 0.5085, 0.1369], ["Al", 0.2443, 0.295, 0.7563], ["Al", 0.3206, 0.0416, 0.107], ["Al", 0.0615, 0.0264, 0.1147], ["N", 0.9187, 0.6946, 0.5743], ["N", 0.8377, 0.7822, 0.0623], ["N", 0.1916, 0.9663, 0.0562], ["Y", 0.6895, 0.9295, 0.6277], ["Al", 0.7473, 0.3079, 0.2139], ["O", 0.0697, 0.4645, 0.7102], ["N", 0.8493, 0.1794, 0.8913], ["Y", 0.9022, 0.1419, 0.3015], ["N", 0.8948, 0.3439, 0.2397], ["N", 0.2, 0.3986, 0.0565], ["O", 0.3588, 0.742, 0.627], ["O", 0.3802, 0.8521, 0.3753], ["N", 0.8723, 0.6419, 0.8295], ["Al", 0.5905, 0.3003, 0.3851], ["Y", 0.8543, 0.4898, 0.3637], ["O", 0.0074, 0.0772, 0.7357], ["O", 0.4498, 0.9683, 0.1298], ["O", 0.3101, 0.6035, 0.995], ["Y", 0.9482, 0.7822, 0.4095], ["O", 0.2921, 0.0627, 0.2604], ["O", 0.7851, 0.0858, 0.6506], ["Y", 0.9823, 0.7628, 0.7497], ["Y", 0.1728, 0.778, 0.9954], ["Y", 0.7027, 0.3162, 0.8979], ["O", 0.6685, 0.4213, 0.2978], ["O", 0.449, 0.3731, 0.4044], ["O", 0.941, 0.4164, 0.9219], ["N", 0.912, 0.9987, 0.076]]}, "structure_after_r2scan": {"lattice_angstrom": [[11.653, 0.055, 0.042], [0.055, 11.699, 0.137], [0.042, 0.137, 11.678]], "sites_fractional": [["N", 0.1462, 0.2381, 0.8628], ["O", 0.7168, 0.5469, 0.9928], ["Y", 0.8888, 0.5103, 0.6733], ["N", 0.3914, 0.2569, 0.7715], ["Al", 0.431, 0.237, 0.928], ["Al", 0.7611, 0.6904, 0.565], ["Al", 0.9076, 0.8833, 0.9605], ["Al", 0.8638, 0.5411, 0.9605], ["N", 0.5433, 0.996, 0.7314], ["Y", 0.2226, 0.579, 0.668], ["O", 0.4374, 0.623, 0.4554], ["Al", 0.1849, 0.2539, 0.0115], ["Y", 0.17, 0.0809, 0.5972], ["O", 0.7483, 0.7995, 0.4588], ["Al", 0.9444, 0.6931, 0.1485], ["Y", 0.1492, 0.0369, 0.8756], ["Al", 0.3436, 0.7425, 0.4681], ["O", 0.0505, 0.8668, 0.9035], ["O", 0.1725, 0.9974, 0.4392], ["Al", 0.8687, 0.0461, 0.7806], ["O", 0.6152, 0.2957, 0.5453], ["Al", 0.8162, 0.9018, 0.1618], ["O", 0.6661, 0.335, 0.0914], ["Al", 0.3375, 0.4651, 0.0356], ["O", 0.1788, 0.2627, 0.3258], ["O", 0.2514, 0.9862, 0.7377], ["Al", 0.1604, 0.5885, 0.3941], ["Y", 0.0508, 0.4179, 0.182], ["O", 0.5079, 0.6919, 0.8304], ["O", 0.1431, 0.6675, 0.8148], ["N", 0.5742, 0.1673, 0.9332], ["O", 0.4409, 0.3974, 0.9404], ["O", 0.3711, 0.1004, 0.5261], ["Al", 0.3923, 0.4833, 0.4837], ["O", 0.0795, 0.7627, 0.1785], ["O", 0.858, 0.9352, 0.315], ["N", 0.6637, 0.9192, 0.2077], ["O", 0.6174, 0.91, 0.9641], ["O", 0.238, 0.4925, 0.4851], ["Al", 0.7078, 0.9088, 0.3589], ["Y", 0.5329, 0.6271, 0.6507], ["Y", 0.8135, 0.2335, 0.5472], ["Y", 0.7079, 0.7355, 0.8909], ["Y", 0.4539, 0.0277, 0.3773], ["N", 0.1849, 0.732, 0.4293], ["O", 0.9934, 0.1758, 0.4703], ["O", 0.9122, 0.3963, 0.5153], ["N", 0.0502, 0.5065, 0.3423], ["Y", 0.4892, 0.1656, 0.6412], ["O", 0.2695, 0.4492, 0.7978], ["Y", 0.1025, 0.4952, 0.8971], ["Al", 0.171, 0.1134, 0.3378], ["Y", 0.3618, 0.2916, 0.2493], ["O", 0.5323, 0.7196, 0.0721], ["N", 0.5216, 0.1934, 0.2836], ["O", 0.8751, 0.6666, 0.2833], ["O", 0.7382, 0.2232, 0.3689], ["O", 0.9788, 0.5695, 0.0642], ["Y", 0.2075, 0.8756, 0.2946], ["Al", 0.5616, 0.8663, 0.1023], ["O", 0.4189, 0.45, 0.1616], ["Y", 0.0874, 0.3495, 0.4741], ["O", 0.6752, 0.7518, 0.6778], ["Al", 0.6656, 0.4086, 0.6388], ["O", 0.5773, 0.4382, 0.7592], ["O", 0.4039, 0.4856, 0.6371], ["N", 0.7903, 0.3408, 0.7106], ["O", 0.7912, 0.1651, 0.1485], ["Y", 0.9723, 0.2707, 0.7893], ["O", 0.0644, 0.0427, 0.2629], ["N", 0.3294, 0.1873, 0.0426], ["N", 0.7012, 0.5463, 0.5671], ["Y", 0.6021, 0.1196, 0.1293], ["Al", 0.4313, 0.7053, 0.9599], ["O", 0.6242, 0.9887, 0.4567], ["O", 0.1797, 0.2644, 0.6213], ["Al", 0.594, 0.0278, 0.8731], ["O", 0.0502, 0.1763, 0.0679], ["N", 0.8318, 0.897, 0.8189], ["O", 0.3459, 0.8274, 0.9279], ["Y", 0.3951, 0.8704, 0.7538], ["Al", 0.4273, 0.4128, 0.7815], ["Al", 0.8909, 0.1419, 0.0332], ["Y", 0.5955, 0.5033, 0.1347], ["Al", 0.2396, 0.2991, 0.7541], ["Al", 0.3237, 0.0444, 0.1092], ["Al", 0.0648, 0.0251, 0.1173], ["N", 0.9205, 0.6909, 0.5769], ["N", 0.8417, 0.779, 0.062], ["N", 0.1981, 0.9594, 0.0704], ["Y", 0.6917, 0.9313, 0.6271], ["Al", 0.7515, 0.3068, 0.2172], ["O", 0.0666, 0.4593, 0.7075], ["N", 0.8448, 0.1634, 0.8879], ["Y", 0.9052, 0.1416, 0.3086], ["N", 0.8978, 0.3431, 0.2489], ["N", 0.1948, 0.4031, 0.051], ["O", 0.3588, 0.7433, 0.623], ["O", 0.3795, 0.8539, 0.3717], ["N", 0.8752, 0.6326, 0.8323], ["Al", 0.589, 0.3008, 0.3842], ["Y", 0.8481, 0.4908, 0.3679], ["O", 0.0169, 0.0731, 0.7386], ["O", 0.4569, 0.9757, 0.1257], ["O", 0.3188, 0.6125, 0.0012], ["Y", 0.9506, 0.7743, 0.4071], ["O", 0.2965, 0.0721, 0.2608], ["O", 0.7975, 0.078, 0.6499], ["Y", 0.9768, 0.7633, 0.7524], ["Y", 0.1802, 0.7718, 0.0019], ["Y", 0.7054, 0.3176, 0.896], ["O", 0.667, 0.4196, 0.2977], ["O", 0.4458, 0.372, 0.4056], ["O", 0.9237, 0.406, 0.9193], ["N", 0.9195, 0.992, 0.0723]]}, "run_times": ["r²SCAN and HSE06 on the channel's crystal in our DFT code (4 atoms): 11 s on 16 vCPUs (Intel Xeon).", "melt, quench and vibrations of the glass with PET-MAD, 6 runs (115 atoms): 1,921 to 2,009 s each on 4 vCPUs (AMD EPYC).", "r²SCAN relaxation of the glass in our DFT code, 6 runs (115 atoms): 174 to 1,419 s each on 16 vCPUs (Intel Xeon).", "levels of the glass in our DFT code, once with HSE06 and twice with dielectric-dependent PBE0, 6 runs (115 atoms): 298 to 704 s each on 16 vCPUs (Intel Xeon).", "melt and quench of the insulator on the channel with PET-MAD, 10 runs (296 atoms): 566 to 2,325 s each on 16 vCPUs (AMD EPYC, Intel Xeon).", "r²SCAN relaxation of the stack in our DFT code, 10 runs (386 atoms): 431 to 2,067 s each on 16 vCPUs (Intel Xeon)."]}